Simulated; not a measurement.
{"formula": "Rb4K3F8", "space_group": "C2/m", "property": "magnetic ground state among collinear orders", "method": {"name": "r²SCAN", "program": "dft", "known_error": "On oxides and halides that come out as metals without a U in our tests, it told rightly whether a magnet has a net moment or is an antiferromagnet in 25 of 44, and gave moments to 32 of 38 that have no magnetic order. Its competing phases and elements may have used any of our builds. Put on one zero, their energies agreed within 0.13 meV per atom in nine of ten, but about one magnetic run in fifty ended in another state."}, "notes": ["The moments are spins alone, and a site's is that within a sphere whose radius is about 0.4 of its atom's shortest bond.", "A label such as Rb2 counts that element's sites, in the structure's order.", "r²SCAN can give a metal moments that are too large, or that the real one lacks, and can choose the wrong order."], "caution": "Some of these results are doubtful; see the notes after them.", "values": {"magnetic_order": "ferromagnetic", "kind_of_order_is_decided_in_this_method": false, "net_moment_μB_per_formula_unit": 0.91, "magnetisation_T": 0.031, "site_moments_μB": {"Rb2": 0.04, "F2": 0.15, "F3": 0.15, "F4": 0.16}, "spin_polarisation_at_fermi_level_percent": -97, "whole_band_gap_of_the_insulating_spin_eV": 6.7, "list_of_orders": [{"order": "parallel spins", "energy_meV_per_magnetic_atom": 0}, {"order": "spins opposed in none of the F3–F4 pairs at 3.66 Å, all of the F2–F4 pairs at 3.72 Å and none of the F2–F3 pairs at 4.09 Å", "energy_meV_per_magnetic_atom": 0.2}, {"order": "spins opposed in all of the F3–F4 pairs at 3.66 Å, none of the F2–F4 pairs at 3.72 Å and none of the F2–F3 pairs at 4.09 Å", "energy_meV_per_magnetic_atom": 0.2}]}, "structure": {"cell": {"a": 11.047, "b": 11.068, "c": 7.763, "beta": 134.59}, "sites": [["Rb", "2a", 0, 0, 0], ["Rb", "2d", 0, 0.5, 0.5], ["Rb", "4e", 0.25, 0.25, 0], ["K", "2b", 0, 0.5, 0], ["K", "4f", 0.25, 0.25, 0.5], ["F", "4g", 0, 0.2547, 0], ["F", "4h", 0, 0.2623, 0.5], ["F", "4i", 0.2666, 0, 0.5107], ["F", "4i", 0.2688, 0, 0.0254]], "relaxed_in": "r²SCAN", "starting_structure": "a calculated one from the Alexandria database"}, "ground_state": {"method": "r²SCAN", "program": "dft", "energy_above_hull_meV_per_atom": 83}, "notes_on_the_results": {"notes": ["By their coarse meshes of k-points, the list's energies can be several meV off.", "The polarisation is averaged over about 0.1 eV, and is negative since it favours the minority spin.", "The magnetic order is undecided, since the lowest states are too close to rank with confidence. One of them has opposed spins and no net moment, and the values are for another.", "This is the lowest state found from 39 collinear starts. The list's distances and energies, per magnetic atom, are from rougher runs with fewer k-points, on the structure relaxed from parallel spins. With the full k-points, and relaxed only where that promised a gain, the best other state lies 0.2 meV per magnetic atom higher. The list leaves out further states, from +0.3 up. The atoms that count as magnetic here are 3/4 of the F.", "It is a half-metal, with its gap in the majority spin. The crystal's carriers and moments are those of holes in its anions' p bands. A functional without exact exchange spreads such holes too far, and so can a hybrid on the same symmetric structure. A real crystal would probably trap them, on single anions or in bonds between two, and not be a magnetic metal."]}}